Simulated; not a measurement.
{"property": "hyperfine couplings of a paramagnetic defect, as ESR and ENDOR would see them", "host": "bixbyite In₂O₃", "formula": "In2O3", "defect": "Se on a site of O", "symbol": "Se_O", "charge": 1, "spin_S": "1/2", "method": "Every coupling is calculated by DFT, and not measured, in the plane-wave PAW program VASP 6.6.1 (a patched build), with the tensors as in Szász, Hornos, Marsman and Gali (Phys. Rev. B 88, 075202). Each is under its method's name: the screened hybrid HSE06; DD-PBE0, an unscreened hybrid with a share of 1/ε∞ = 0.232 of exact exchange (with ε∞ from r²SCAN in our DFT code); the meta-GGA r²SCAN; or the GGA PBEsol. With less exact exchange a trapped carrier tends to spread further. The cell has 160 sites, on r²SCAN's lattice from our DFT code, with one mean-value k-point, a cutoff of 400 eV and the PAW files In_d, O and Se_GW. The starting structure and the spin came from an earlier search over sites, shapes and spins, in r²SCAN and HSE06 in our DFT code. HSE06 relaxed it at that spin, aiming at forces under 0.05 eV/Å. Each method was then made self-consistent at that one structure and spin, from HSE06's orbitals. To show the one k-point's error, which is probably smaller in the hybrids, PBEsol was also run on a 2×2×2 Monkhorst–Pack mesh. The contact term includes VASP's perturbative term for the core's polarisation at O, which VASP finds with a GGA's potential in every method. It leaves out the frozen core's polarisation at In and Se. The calculation is scalar-relativistic, with no spin–orbit coupling, and so has no g shift and no orbital term. It has no vibrations either. Nuclear spins, moments and abundances are from EasySpin's table, after Stone (IAEA INDC(NDS)-0658 and 0650).", "lab_check": "For nuclei other than transition-metal guests' own, the method passed its check against 73 measured couplings of 45 centres: HSE06's median error in a coupling's size was 7%, with 65 within 30%. DD-PBE0's was 7%, r²SCAN's 10% and PBEsol's 19%. HSE06's median error in 16 measured quadrupole couplings' sizes was 8%, and 58 of 71 centres had the point group of their source's model. Signs weren't checked, and many of the measured values were read from abstracts or from others' tables. Another 8 measured centres have no finished calculation.", "known_error": "In tests in HSE06 on a few centres, the largest coupling of the atom with the most spin changed by up to 7% in a cell twice as large (5 centres, in SiC, AlN, Si₃N₄ and HfO₂), by up to 3% with a higher cutoff and finer grids (9 centres), and by under 1% when relaxed further (10). In the first two of those tests, weaker couplings changed by up to 11% and 6%. All of those were at the Γ point. For five more centres in smaller cells of InGaZnO₄, In₂O₃ and ZnO, three of them at a mean-value point, the higher cutoff and finer grids changed none by over 4%. In narrower gaps the spin reaches further, and the errors are larger: for Se⁺ in Si, in PBEsol, 512 sites on a mesh changed the nearest Si's coupling by about 20%, and a weaker one by over a factor of two. Each PAW file was tested on a few small radicals or free ions, against all-electron X2C in PySCF in the same functional, with the coupling's operator by our own code. Each isotope below has VASP's error in a for the worst test with s-like spin, and for the worst with pure p or d spin, whose a comes from polarisation alone, where there was such a test. Those errors are percentages of the all-electron HSE06 value, and a positive one lies on the side away from zero. With p or d spin, much of r²SCAN's and PBEsol's difference from HSE06 in a is this error in the core's treatment, so b and the atoms' spins compare the functionals more fairly. The field gradients weren't tested in that way. Quadrupole couplings of B, Zn, Ga, Ge and In may be somewhat off. Searching 47 defects again, with three times the random moves, found a state that was over 0.1 eV lower at 5 of their 154 stable charges (3%), all in oxides.", "definitions": "Couplings are for H = S·A·I, with the state's whole spin S, and include the sign of the isotope's magnetic moment. The isotropic part a is the contact term. The axial part b is half of the dipolar principal value of largest size, so an axial tensor has a + 2b along its axis and a − b across it. At g = 2, 28.0 MHz splits a line by 1 mT. Vzz is the electric field gradient's principal value of largest size, and η is |Vxx − Vyy|/|Vzz|. In the methods other than HSE06, b and Vzz are from the principal values whose axes lie nearest to HSE06's. An atom's spin is the net spin, in electrons, of all the space that is nearer to it than to any other atom, so a vacancy's is shared among its neighbours. The parts by angular momentum are those within its PAW sphere, which misses much of a diffuse orbital and can take in some of a neighbour's. Places are in Å from the defect's middle. They and the axes are in the Cartesian frame of the primitive cell below. A small v is a vacancy.", "notes": ["In the search this charge was never the lowest, at any Fermi level in the gap, so it would be seen only out of equilibrium, as after light or irradiation."], "structure_in_HSE06": {"in_words": "One Se lies 0.63 Å from a 4-fold site of O, with 3 O at 2.36 to 3.05 Å and 4 In at 2.42 to 2.90 Å.", "atoms_as_element_x_y_z_spin": ["Se 0.00 0.00 0.00 0.41", "O -0.15 1.60 1.73 0.36", "In -2.22 0.68 0.68 0.00", "In 1.35 0.66 -2.07 0.00", "In 1.39 -2.12 0.39 0.01", "In -1.41 -1.61 -1.95 0.03", "O 2.66 -0.75 -0.97 0.01", "O 2.27 -0.86 1.85 0.00"]}, "spin_on_all_atoms_by_element": {"HSE06": {"In": 0.04, "O": 0.55, "Se": 0.41}, "DD-PBE0": {"In": 0.04, "O": 0.55, "Se": 0.41}, "r²SCAN": {"In": 0.04, "O": 0.56, "Se": 0.4}, "PBEsol": {"In": 0.06, "O": 0.57, "Se": 0.37}, "PBEsol on the mesh": {"In": 0.06, "O": 0.57, "Se": 0.37}}, "isotopes": {"⁷⁷Se": {"I": "1/2", "γ/2π_MHz/T": 8.157, "natural_abundance_percent": 7.63, "tests_on_radicals": {"with s-like spin": {"all_electron_a_in_HSE06_MHz": 1098, "VASP's_error_percent": {"HSE06": 2, "r²SCAN": -3, "PBEsol": 5}}, "with pure p spin": {"all_electron_a_in_HSE06_MHz": -26.3, "VASP's_error_percent": {"HSE06": 36, "r²SCAN": 220, "PBEsol": -86}}, "VASP's_error_in_b_in_HSE06_percent": 2}}, "¹⁷O": {"I": "5/2", "γ/2π_MHz/T": -5.774, "Q_barn": -0.0256, "natural_abundance_percent": 0.038, "tests_on_radicals": {"with s-like spin": {"all_electron_a_in_HSE06_MHz": -275, "VASP's_error_percent": {"HSE06": 3, "r²SCAN": 15, "PBEsol": 6}}, "with pure p spin": {"all_electron_a_in_HSE06_MHz": -58.8, "VASP's_error_percent": {"HSE06": 5, "r²SCAN": 69, "PBEsol": 19}}, "VASP's_error_in_b_in_HSE06_percent": 2}}, "¹¹⁵In": {"I": "9/2", "γ/2π_MHz/T": 9.386, "Q_barn": 0.77, "natural_abundance_percent": 95.71, "tests_on_radicals": {"with s-like spin": {"all_electron_a_in_HSE06_MHz": 3007, "VASP's_error_percent": {"HSE06": -3, "r²SCAN": 0, "PBEsol": 1}}, "with pure p spin": {"all_electron_a_in_HSE06_MHz": -489, "VASP's_error_percent": {"HSE06": -3, "r²SCAN": 2, "PBEsol": -2}}, "VASP's_error_in_b_in_HSE06_percent": 0}}}, "about_the_shells": "No symmetry was imposed on the runs. The approximate point group has those of the crystal's operations that keep the nearby atoms within 0.07 Å (0.2 Å in a flexible network, if its bonds match), and the main spins and their couplings within 15%, in HSE06 or on a mesh if one was run. Spins and tensors are averaged over it, since the supercell and its k-point often have less symmetry than the defect. Where they split like nuclei by more than that, the group found is too low. A shell is the nuclei of one element that lie about as far from the defect's middle and whose principal values match within about 5% of the largest, by symmetry or by chance. Its values are their mean, and its place, neighbours and axis are those of one of them. Only the defect's own atoms, those with the most spin and the most strongly coupled are given, and none that lies nearly as close to the defect's image in the next cell. The values are for one frozen structure, whose spin can be gathered on fewer atoms than ESR finds. A real centre that hops or tunnels between like distortions shows their average, and one on another of the host's sites may differ.", "approximate_point_group": "C1", "shells": [{"nucleus": "⁷⁷Se", "count": 1, "role": "the defect's own and the one with the most spin in HSE06", "place_Å": "0.00 0.00 0.00", "neighbours": "1 O at 2.36 Å and 4 In at 2.42 to 2.90 Å", "spin_on_each_atom": {"HSE06": 0.414, "DD-PBE0": 0.413, "r²SCAN": 0.398, "PBEsol": 0.372, "PBEsol on the mesh": 0.368}, "spin_in_its_sphere_in_HSE06": {"s": 0.017, "p": 0.271, "d": 0.004}, "isotropic_a_MHz": {"HSE06": 388, "DD-PBE0": 370, "r²SCAN": 393, "PBEsol": 320, "PBEsol on the mesh": 320}, "axial_b_MHz": {"HSE06": 224, "DD-PBE0": 223, "r²SCAN": 216, "PBEsol": 201, "PBEsol on the mesh": 199}, "principal_values_in_HSE06_MHz": [835, 165, 163], "axis_of_b_in_HSE06": "0.11 0.70 0.71"}, {"nucleus": "¹⁷O", "count": 1, "place_Å": "-0.15 1.60 1.73", "from_the_nearest_atom_with_the_most_spin_Å": 2.36, "neighbours": "4 In at 2.22 to 2.49 Å and 1 Se at 2.36 Å", "spin_on_each_atom": {"HSE06": 0.356, "DD-PBE0": 0.353, "r²SCAN": 0.344, "PBEsol": 0.31, "PBEsol on the mesh": 0.305}, "spin_in_its_sphere_in_HSE06": {"s": 0.016, "p": 0.311}, "isotropic_a_MHz": {"HSE06": -114, "DD-PBE0": -112, "r²SCAN": -123, "PBEsol": -85.2, "PBEsol on the mesh": -85.3}, "core's_part_of_a_in_HSE06_MHz": 50.4, "axial_b_MHz": {"HSE06": -57.7, "DD-PBE0": -57.3, "r²SCAN": -55.5, "PBEsol": -48.1, "PBEsol on the mesh": -47.3}, "principal_values_in_HSE06_MHz": [-229, -56.2, -55.8], "axis_of_b_in_HSE06": "-0.01 0.68 0.73", "quadrupole_coupling_eQVzz/h_MHz": {"HSE06": -4.92, "DD-PBE0": -4.86, "r²SCAN": -4.56, "PBEsol": -3.98, "PBEsol on the mesh": -4.06}, "η_in_HSE06": 0.07}, {"nucleus": "¹¹⁵In", "count": 1, "place_Å": "-1.41 -1.61 -1.95", "from_the_nearest_atom_with_the_most_spin_Å": 2.9, "neighbours": "5 O at 2.09 to 2.24 Å and 1 Se at 2.90 Å", "spin_on_each_atom": {"HSE06": 0.033, "DD-PBE0": 0.033, "r²SCAN": 0.031, "PBEsol": 0.033, "PBEsol on the mesh": 0.033}, "spin_in_its_sphere_in_HSE06": {"s": 0.002, "p": 0.006, "d": 0.007}, "isotropic_a_MHz": {"HSE06": 42.0, "DD-PBE0": 42.6, "r²SCAN": 38.3, "PBEsol": 109, "PBEsol on the mesh": 114}, "axial_b_MHz": {"HSE06": 12.7, "DD-PBE0": 12.7, "r²SCAN": 11.8, "PBEsol": 11.7, "PBEsol on the mesh": 11.6}, "principal_values_in_HSE06_MHz": [67.3, 29.9, 28.7], "axis_of_b_in_HSE06": "0.44 0.65 0.63", "quadrupole_coupling_eQVzz/h_MHz": {"HSE06": 137, "DD-PBE0": 137, "r²SCAN": 132, "PBEsol": 133, "PBEsol on the mesh": 134}, "η_in_HSE06": 0.91}, {"nucleus": "¹¹⁵In", "count": 1, "place_Å": "1.22 0.60 3.16", "from_the_nearest_atom_with_the_most_spin_Å": 3.44, "neighbours": "6 O at 2.16 to 2.22 Å", "spin_on_each_atom": {"HSE06": -0.004, "DD-PBE0": -0.004, "r²SCAN": -0.004, "PBEsol": -0.003, "PBEsol on the mesh": -0.003}, "spin_in_its_sphere_in_HSE06": {"s": -0.002, "p": -0.002, "d": -0.001}, "isotropic_a_MHz": {"HSE06": -55.0, "DD-PBE0": -53.6, "r²SCAN": -56.1, "PBEsol": -49.3, "PBEsol on the mesh": -47.2}, "axial_b_MHz": {"HSE06": -1.2, "DD-PBE0": -1.16, "r²SCAN": -1.31, "PBEsol": -0.96, "PBEsol on the mesh": -0.98}, "principal_values_in_HSE06_MHz": [-57.4, -54.2, -53.3], "axis_of_b_in_HSE06": "0.64 -0.15 0.75", "quadrupole_coupling_eQVzz/h_MHz": {"HSE06": 171, "DD-PBE0": 170, "r²SCAN": 161, "PBEsol": 165, "PBEsol on the mesh": 165}, "η_in_HSE06": 0.19}, {"nucleus": "¹¹⁵In", "count": 1, "caution": "Some of these results are doubtful; see the notes after them.", "place_Å": "-1.37 2.84 3.19", "from_the_nearest_atom_with_the_most_spin_Å": 4.48, "neighbours": "6 O at 2.11 to 2.27 Å", "spin_on_each_atom": {"HSE06": 0.005, "DD-PBE0": 0.005, "r²SCAN": 0.005, "PBEsol": 0.008, "PBEsol on the mesh": 0.008}, "spin_in_its_sphere_in_HSE06": {"s": -0.002, "p": 0.002, "d": 0.005}, "isotropic_a_MHz": {"HSE06": -49.4, "DD-PBE0": -45.2, "r²SCAN": -32.5, "PBEsol": 16.6, "PBEsol on the mesh": 25.1}, "axial_b_MHz": {"HSE06": 6.92, "DD-PBE0": 7.0, "r²SCAN": 6.87, "PBEsol": 7.11, "PBEsol on the mesh": 7.07}, "principal_values_in_HSE06_MHz": [-56.5, -56.1, -35.5], "axis_of_b_in_HSE06": "-0.51 0.60 0.62", "quadrupole_coupling_eQVzz/h_MHz": {"HSE06": 137, "DD-PBE0": 137, "r²SCAN": 131, "PBEsol": 133, "PBEsol on the mesh": 134}, "η_in_HSE06": 0.72, "notes_on_the_results": {"caution": ["Between the one k-point and the mesh, PBEsol differs by over a third in this shell's largest hyperfine coupling, so every method is rough there."]}}, {"nucleus": "¹¹⁵In", "count": 1, "place_Å": "1.22 3.16 0.92", "from_the_nearest_atom_with_the_most_spin_Å": 3.51, "neighbours": "6 O at 2.12 to 2.25 Å", "spin_on_each_atom": {"HSE06": -0.004, "DD-PBE0": -0.004, "r²SCAN": -0.004, "PBEsol": -0.003, "PBEsol on the mesh": -0.003}, "spin_in_its_sphere_in_HSE06": {"s": -0.002, "p": -0.002}, "isotropic_a_MHz": {"HSE06": -53.4, "DD-PBE0": -52.1, "r²SCAN": -53.5, "PBEsol": -46.0, "PBEsol on the mesh": -44.7}, "axial_b_MHz": {"HSE06": -1.17, "DD-PBE0": -1.13, "r²SCAN": -1.33, "PBEsol": -0.97, "PBEsol on the mesh": -0.96}, "principal_values_in_HSE06_MHz": [-55.8, -52.6, -52.0], "axis_of_b_in_HSE06": "0.70 0.70 -0.15", "quadrupole_coupling_eQVzz/h_MHz": {"HSE06": 114, "DD-PBE0": 113, "r²SCAN": 107, "PBEsol": 105, "PBEsol on the mesh": 105}, "η_in_HSE06": 0.86}, {"nucleus": "¹⁷O", "count": 1, "place_Å": "-0.20 -3.04 -0.93", "from_the_nearest_atom_with_the_most_spin_Å": 3.19, "neighbours": "4 In at 2.13 to 2.27 Å", "spin_on_each_atom": {"HSE06": 0.054, "DD-PBE0": 0.055, "r²SCAN": 0.059, "PBEsol": 0.065, "PBEsol on the mesh": 0.064}, "spin_in_its_sphere_in_HSE06": {"s": 0.003, "p": 0.045}, "isotropic_a_MHz": {"HSE06": -23.6, "DD-PBE0": -23.4, "r²SCAN": -25.0, "PBEsol": -21.8, "PBEsol on the mesh": -22.7}, "core's_part_of_a_in_HSE06_MHz": 7.24, "axial_b_MHz": {"HSE06": -8.85, "DD-PBE0": -8.9, "r²SCAN": -9.57, "PBEsol": -9.9, "PBEsol on the mesh": -9.55}, "principal_values_in_HSE06_MHz": [-41.3, -15.0, -14.5], "axis_of_b_in_HSE06": "-0.02 1.00 0.07", "quadrupole_coupling_eQVzz/h_MHz": {"HSE06": -2.15, "DD-PBE0": -2.14, "r²SCAN": -2.0, "PBEsol": -2.11, "PBEsol on the mesh": -2.09}, "η_in_HSE06": 0.55}, {"nucleus": "¹⁷O", "count": 1, "place_Å": "0.21 -0.80 -3.20", "from_the_nearest_atom_with_the_most_spin_Å": 3.31, "neighbours": "4 In at 2.17 to 2.26 Å", "spin_on_each_atom": {"HSE06": 0.037, "DD-PBE0": 0.037, "r²SCAN": 0.04, "PBEsol": 0.043, "PBEsol on the mesh": 0.042}, "spin_in_its_sphere_in_HSE06": {"s": 0.002, "p": 0.03}, "isotropic_a_MHz": {"HSE06": -16.1, "DD-PBE0": -16.0, "r²SCAN": -16.7, "PBEsol": -14.6, "PBEsol on the mesh": -15.5}, "core's_part_of_a_in_HSE06_MHz": 4.81, "axial_b_MHz": {"HSE06": -6.01, "DD-PBE0": -6.04, "r²SCAN": -6.44, "PBEsol": -6.55, "PBEsol on the mesh": -6.21}, "principal_values_in_HSE06_MHz": [-28.1, -10.2, -9.92], "axis_of_b_in_HSE06": "-0.14 0.04 0.99", "quadrupole_coupling_eQVzz/h_MHz": {"HSE06": 2.28, "DD-PBE0": 2.27, "r²SCAN": 2.2, "PBEsol": 2.14, "PBEsol on the mesh": 2.16}, "η_in_HSE06": 0.3}], "agreement_between_methods": {"about": "Each is against HSE06. The overlap is 1 − Σ|s − s′|/Σ(|s| + |s′|) over all atoms, and is 1 where their spins are the same. The counts and the mean are over the shells above that have a principal value of 5 MHz or more in HSE06, and the mean is of the changes' sizes, in the principal value whose axis lies nearest to that of HSE06's largest. DD-PBE0 has nearly HSE06's share of exact exchange in this host, so their agreement is little test.", "DD-PBE0": {"overlap_of_the_atoms'_spins": 1.0, "shells_with_the_same_sign_of_a": "8 of 8", "same_strongest_shell": true, "mean_change_in_the_largest_principal_value_percent": 2}, "r²SCAN": {"overlap_of_the_atoms'_spins": 0.97, "shells_with_the_same_sign_of_a": "8 of 8", "same_strongest_shell": true, "mean_change_in_the_largest_principal_value_percent": 7}, "PBEsol": {"overlap_of_the_atoms'_spins": 0.91, "shells_with_the_same_sign_of_a": "7 of 8", "same_strongest_shell": true, "mean_change_in_the_largest_principal_value_percent": 34}}, "host_crystal": {"space_group": "Ia-3", "primitive_cell_Å": ["5.0785 5.0785 5.0785", "5.0785 -5.0785 -5.0785", "-5.0785 5.0785 -5.0785"], "supercell_matrix": [[-1, 1, 0], [-1, -1, -2], [-1, -2, -1]], "nearest_image_Å": 14.4}, "run_times": ["a rough start in PBEsol or PBEsol+U, an HSE06 relaxation, and the couplings in HSE06 and then in the three other methods, and in PBEsol on a mesh, in VASP (160 atoms): 13,052 s on 32 vCPUs (Intel Xeon)."]}